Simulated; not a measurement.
{"formula": "Sr3VO6", "space_group": "Cmc2_1", "property": "Bader charges", "method": {"name": "r²SCAN, with Bader's analysis of the density", "program": "our DFT code", "known_error": "In our tests on over 100 crystals, our DFT code's and VASP's mean charges of an element differed by 0.01 e in the median, and by about 0.3 e at most, in perchlorates, where our DFT code's match a calculation with all the electrons."}, "notes": ["Sites are numbered by element in the order of the structure's list, and are given only where an element's atoms differ by 0.05 e or more.", "A Bader charge is not an oxidation state: in a salt it's usually smaller, and in an alloy it also counts how the atoms share the space.", "Our own script averages the atoms' charges, and gives any maximum of the density on a bond between two like atoms of a non-metal or metalloid to those atoms.", "The remaining notes are on the crystal's structure and ground state.", "Where the moments lie on non-metals, the gap in r²SCAN can be far narrower than a hybrid functional's.", "r²SCAN can choose the wrong magnetic order, or give one to a crystal that really has none."], "caution": "The crystal's structure or ground state is in some doubt; see the notes after the results.", "structure": {"cell": {"a": 9.893, "b": 12.388, "c": 5.439}, "sites": [["Sr", "4a", 0, 0.1039, 0], ["Sr", "8b", 0.1938, 0.3912, 0.0339], ["V", "4a", 0, 0.3047, 0.5765], ["O", "4a", 0, 0.2939, 0.2601], ["O", "4a", 0, 0.4353, 0.6798], ["O", "8b", 0.1382, 0.2445, 0.7071], ["O", "8b", 0.1626, 0.0091, 0.2682]], "relaxed_in": "r²SCAN", "starting_structure": "a calculated one from the Alexandria database"}, "values": {"mean_charges_e": {"Sr": 1.62, "V": 2.22, "O": -1.18}, "charges_of_unlike_sites_e": {"O1": -1.22, "O2": -1.17, "O3": -1.18, "O4": -1.17}, "mean_basin_volumes_Å3": {"Sr": 17.5, "V": 7.7, "O": 17.7}}, "ground_state": {"method": "r²SCAN", "program": "our DFT code", "energy_above_hull_meV_per_atom": 79, "magnetic_order": "antiferromagnetic"}, "notes_on_the_results": {"notes": ["The remaining notes are on the crystal's structure and ground state.", "In its magnetic order, a distortion strains the crystal by up to 0.4% and shifts atoms by up to 0.08 Å, which is averaged out in the structure that is given."]}, "run_times": {"this_property": ["Our DFT code, r²SCAN single point with Bader charges (40 atoms, 192 k-points, spin-polarised): 4.9 min on 16 vCPUs (AMD EPYC)."]}}